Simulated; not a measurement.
{"formula": "MoSeS", "space_group": "P-3m1", "property": "point defect", "of": {"defect": "S on Se's site"}, "method": {"name": "HSE06 supercell at one k-point, with the atoms held where r²SCAN+rVV10 left them after a search in PBEsol, and corrected for its size", "program": "VASP 6.6.1, with our DFT code for the band gap and the permittivities, and pydefect 0.10.1 for the correction", "known_error": "This sort of defect wasn't checked systematically, but donors' levels deeper than 0.1 eV were 0.3 eV from measured ones on average, and anion vacancies' 0.5 eV."}, "notes": ["Charges from +2 to −2 were calculated, in a supercell of 54 atoms whose images lie 9.7 Å apart. There, at one mean-value k-point, away from Γ, VASP relaxed 15 defect structures with PBEsol, and then, with r²SCAN+rVV10, the best at each charge that the defect held. A relaxation stops, often at its first step in the second functional, once it is predicted to gain under 4 meV more in the first or 8 meV in the second, and that gain is counted. One that runs out of steps may have up to 50 meV left. The size correction (after Kumagai and Oba) uses a static permittivity of 6.1 to 15.8 by axis.", "VASP then ran HSE06 on one of the defect's structures and on the perfect cell, with the atoms held. Those are the states that were stable in r²SCAN or might become so, and the hybrid hasn't tested any other charge. The valence-band top is the perfect cell's highest level, moved by r²SCAN's step from its k-point to the true top, and the gap of 1.3 eV is HSE06's by our DFT code.", "An electron that might trap itself beside it wasn't sought. Only the nearest neighbours are listed, so longer bonds may be left out."], "caution": "The crystal's structure or ground state is in some doubt; see the notes after the results.", "values": {"host_band_gap_eV": 1.29, "stable_charges": [0], "transition_levels": []}, "structure": {"cell": {"a": 3.241, "c": 12.871}, "sites": [["Mo", "2c", 0, 0, 0.2375], ["Se", "2d", "1/3", "2/3", 0.3688], ["S", "2d", "1/3", "2/3", 0.1193]], "relaxed_in": "r²SCAN+rVV10", "starting_structure": "a calculated one from the Materials Project"}, "ground_state": {"method": "r²SCAN+rVV10", "program": "our DFT code", "energy_above_hull_meV_per_atom": 16, "magnetic_order": "none"}, "notes_on_the_results": {"notes": ["The defect is neutral at every Fermi level, with no level found in the gap. No positive state was found to be stable in the gap. No negative state was found to be stable in the gap.", "Counting from the valence-band top, the study from r²SCAN+rVV10's energies, in the same gap, has no level in the gap.", "At a charge of 0, it has 3 Mo at 2.40 Å, where Se had 3 Mo at 2.52 Å.", "The remaining notes are on the crystal's structure and ground state.", "At its size, the gap in r²SCAN+rVV10 is typically 20 to 40% too narrow, by our tests, and can be under half the real one."]}, "run_times": {"this_property": ["Our DFT code, r²SCAN single point, 2 runs (6 atoms): 4 s (98 k-points) and 16 s (432 k-points) on 4 vCPUs.", "Our DFT code, r²SCAN single point with band energies, 4 runs (6 atoms, 225 k-points): from 3 s (bands at 21 k-points) to 8 s (bands at 31 k-points) on 4 vCPUs, summing to 25 s.", "Our DFT code, HSE06 single point with band energies (6 atoms, 225 k-points, bands at 3 k-points): 1.7 min on 16 vCPUs (Intel Xeon).", "Our DFT code, HSE06 single point (6 atoms, 225 k-points): 18 s on 16 vCPUs (AMD EPYC).", "Our DFT code, r²SCAN DFPT Γ-point phonons, permittivity and Born charges with their ground state (6 atoms, 225 k-points, further k-points of its own for the field's response): 49 s on 4 vCPUs (Intel Xeon 6975P-C).", "pydefect, finite-size charge corrections, 12 runs: 2 to 5 s each on 4 vCPUs, summing to 44 s.", "Its runs, timed or not, include those on the perfect crystal, and the semilocal search for the defect's structures."]}}